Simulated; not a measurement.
{"formula": "SrMg2Ga", "space_group": "Cmcm", "property": "orbital make-up of the electronic states", "method": {"name": "r²SCAN, with Löwdin's projections of the states", "program": "our DFT code", "known_error": "In our tests on 61 crystals, our DFT code and VASP agreed within 0.05 eV on a centre and 1 point on a share nine times in ten, but another choice of orbitals often changes a share by 10 to 60% of itself, and typically moves a centre by 0.1 eV, or by 0.3 for an early metal's d and 0.7 for a metal's p."}, "notes": ["Our DFT code projects the states on free atoms' orbitals, made orthogonal by Löwdin's method, and our own script averages over energy, so counts and shares are approximate.", "A shell's centre is the mean energy of the middle 80% of its filled states, over all its element's atoms, and its marks are the means around their 10% and 90% points. Its count includes its share of the bonds, so a formally empty shell has one too.", "Energies are from the Fermi level, and states are counted down to −17 eV. A shell may have gaps between its marks, so its centre is a mean and needn't be a level. Weight in a distant band can pull a mark far out, and the centre too.", "Densities of states are of both spins, and are converged to about 5%, except beside narrow peaks and in dips. Those at the Fermi level are averaged over about 0.1 eV, so beside a steep edge they take in its tail.", "The rest of the states lies in shells that aren't named, such as most elements' outer s, or in no orbital, as between the atoms. Most metals' empty p shells aren't projected on, so their neighbours' counts and shares take in part of that weight.", "The empty d shell of Sr is projected on for the shares, and not for the counts.", "The d shell of Sr is wide enough to take in part of the neighbours' states, so its weight at the Fermi level can be too high."], "structure": {"cell": {"a": 4.582, "b": 11.635, "c": 7.94}, "sites": [["Sr", "4c", 0, 0.0618, 0.25], ["Mg", "8f", 0, 0.346, 0.0586], ["Ga", "4c", 0, 0.7787, 0.25]], "relaxed_in": "r²SCAN", "starting_structure": "a calculated one from the Alexandria database"}, "values": {"filled_shells": {"Ga 4s": {"electrons_per_atom": 1.7, "centre_eV": -6.03, "lower_mark_eV": -7.3, "upper_mark_eV": -2.4}, "Ga 4p": {"electrons_per_atom": 3.8, "centre_eV": -1.66, "lower_mark_eV": -3.6, "upper_mark_eV": -0.3}}, "states_at_the_fermi_level_per_eV_per_atom": 0.48, "mean_states_per_eV_per_atom_in_ranges_from_the_fermi_level": {"−1.5 to 0 eV": 0.56, "−0.3 to 0 eV": 0.63, "0 to 0.3 eV": 0.38, "0 to 1.5 eV": 0.38}, "shares_at_the_fermi_level_percent": {"Ga 4p": 39, "Sr 4d": 38, "Ga 4s": 1, "the rest": 23}, "states_at_the_fermi_level_per_eV_per_atom_of_its_element": {"Sr 4d": 0.72, "Ga 4s": 0.021, "Ga 4p": 0.74}}, "ground_state": {"method": "r²SCAN", "program": "our DFT code", "energy_above_hull_meV_per_atom": 6, "magnetic_order": "none"}, "notes_on_the_results": {"notes": ["Within 1.5 eV of the Fermi level the density of states, per eV and atom and averaged over about 0.1 eV, is highest (0.83) at +1.45 eV. Within 1.5 eV of the Fermi level it is lowest (0.15) at +0.65 eV."]}, "run_times": {"this_property": ["Our DFT code, r²SCAN single point with density of states, 2 runs (8 atoms, 320 k-points, 2,304-point k-mesh for the density of states): 27 to 28 s each on 16 vCPUs (AMD EPYC).", "Of these, the runs added for the analysis of the shells (methods run: r²SCAN) used 7.2 vCPU-minutes.", "Of these, the runs added for the analysis of the Fermi level (methods run: r²SCAN) used 7.5 vCPU-minutes.", "A calculation may also rest on runs that weren't added for it."]}}